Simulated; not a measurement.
{"formula": "AgScF4", "space_group": "Cmmm", "property": "spin–orbit splittings at the band edges", "method": {"name": "r²SCAN with spin–orbit coupling", "program": "dft", "known_error": "In our tests on 11 semiconductors with no atom heavier than tellurium, r²SCAN's split-off energies were typically 5% under the measured ones (in Carrier and Wei, arXiv:cond-mat/0403409), while its gaps are usually too narrow, and its spin splittings have had only one test against measurement (Sakano et al., arXiv:1205.3005)."}, "notes": ["The bands, and so the gap, were made self-consistent with spin–orbit coupling, with no atom moved.", "The crystal has an inversion, which with time reversal keeps every level twofold, so no band's spins are split.", "Coordinates of k are in the reciprocal axes of the conventional cell.", "The remaining notes are on the crystal's structure and ground state.", "r²SCAN puts Cu's and Ag's filled d levels too high, so such a compound's gap is typically 1 to 2 eV too narrow, and can close."], "values": {"r²SCAN_gap_without_the_coupling_eV": 3.07, "r²SCAN_gap_with_the_coupling_eV": 2.98, "valence_top_at": "zone-boundary point k = (0, 0, 0.5)", "conduction_bottom_at": "Γ", "valence_spin_splitting_meV": 0, "valence_spin_splitting_coefficient_α_eV_Å": 0, "conduction_spin_splitting_meV": 0, "conduction_spin_splitting_coefficient_α_eV_Å": 0}, "structure": {"cell": {"a": 7.469, "b": 7.647, "c": 3.251}, "sites": [["Ag", "2a", 0, 0, 0], ["Sc", "2c", 0.5, 0, 0.5], ["F", "4h", 0.2371, 0, 0.5], ["F", "4i", 0, 0.3325, 0]], "relaxed_in": "r²SCAN", "starting_structure": "a calculated one from the Alexandria database"}, "ground_state": {"method": "r²SCAN", "program": "dft", "energy_above_hull_meV_per_atom": 75, "magnetic_order": "none"}, "notes_on_the_results": {"notes": ["Without the coupling, neither edge is a threefold level that lies clear of the other bands, so no split-off energy is given."]}, "run_times": {"this_property": ["r²SCAN+SOC single point with band energies (6 atoms, 90 k-points, with a search for the band edges over many further k-points): 8 s on 16 vCPUs (Intel Xeon)."]}}